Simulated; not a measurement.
{"formula": "Cs2SiBr6", "space_group": "Fm-3m", "property": "electric field gradients and quadrupole couplings", "method": {"name": "r²SCAN+rVV10", "program": "dft", "known_error": "In our tests on 74 crystals, 83 quadrupole couplings of various elements lay typically 10% from the measured ones, and within 25% four times in five, though small ones can be far off."}, "notes": ["The gradients are for atoms at rest. Vzz is the tensor's principal value of largest size. A coupling is the size of eQVzz/h, for the isotope's tabulated quadrupole moment Q (Stone, IAEA, INDC(NDS)-0833, 2021).", "The remaining notes are on the crystal's structure and ground state.", "The gap of a halide in r²SCAN+rVV10 is typically 25 to 35% too narrow, by our tests."], "structure": {"cell": {"a": 10.563}, "sites": [["Cs", "8c", 0.25, 0.25, 0.25], ["Si", "4a", 0, 0, 0], ["Br", "24e", 0.2294, 0, 0]], "relaxed_in": "r²SCAN+rVV10", "starting_structure": "a calculated one from the Alexandria database"}, "values": {"sites": {"Cs": {"Vzz_1e21_V_per_m2": 0.0}, "Si": {"Vzz_1e21_V_per_m2": 0.0}, "Br": {"Vzz_1e21_V_per_m2": 41.9, "asymmetry": 0.0, "Vzz_axis": "along ⟨100⟩ (towards a neighbouring Si)", "isotope": "79Br", "quadrupole_coupling_size_MHz": 312, "highest_NQR_line_MHz": 156}}}, "ground_state": {"method": "r²SCAN+rVV10", "program": "dft", "energy_above_hull_meV_per_atom": 14, "magnetic_order": "none"}, "notes_on_the_results": {"notes": ["Among the atoms of Br, Vzz lies along 3 different directions.", "By Löwdin's projections, Br's p orbital along the axis of Vzz holds 1.52 electrons, and the two across it 1.88 each on average. These counts move charge from anions to cations, so they compare only between sites with like neighbours, and to about 0.03 electron. In our tests such counts followed large changes of a gradient, but not always those of about 10%."]}, "run_times": {"this_property": ["r²SCAN+rVV10 single point with electric field gradients (9 atoms, 5×5×5 k-mesh): 13 s on 4 vCPUs (Intel Xeon).", "r²SCAN+rVV10 single point (9 atoms, 5×5×5 k-mesh): 14 s on 4 vCPUs (Intel Xeon).", "Together these used 1.8 vCPU-minutes."]}}